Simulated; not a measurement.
{"series": "dissociative adsorption, as the reaction changes (crystal: Si; face: (001)-2×1; cover of the other sites: none; strain: strained by +1.5% in its plane; at whichever two nearby dimer atoms give the lowest path (bare Si and bare Si))", "what_changes": "the reaction", "about": "These values are gathered from the members' own records, and the series may have further members that aren't given here. A pair of members is compared in the methods that have both. The methods disagree on it if two put it in opposite orders, each by more than any stated margin, and it's otherwise too close to tell if one is within that margin. Signs are counted likewise. A percentage is null where the mean size is within the margin. Agreement between methods doesn't show that they're right.", "quantities": [{"quantity": "the barrier from the lowest earlier minimum on the surface to the saddle, in eV", "methods_and_checks": ["Plane-wave PAW DFT on slabs in the DFT code, with no zero-point terms. A learned potential proposed the structures, r²SCAN+rVV10 converged them, and any other method is a single point on those. This sort of step missed our check against measurements. Against 3 measured activation energies of hydrides' and HCl's sticking on Si(001) and Ge(001), with zero-point terms added and the lowest of our mechanisms for each, r²SCAN+rVV10 was off by 0.33 eV on average (98% of their mean size), and too low in each. On the same structures the error was 0.26 eV (77%) in HSE06-D3(BJ), 0.21 eV (62%) in rev-vdW-DF2, 0.19 eV (57%) in RPBE. An apparent activation energy of sticking is only a rough measure of the saddle's energy from the gas. RPBE has no dispersion term, so can put a state that dispersion binds, as it does a large adsorbed molecule, far too high. The methods' agreement is therefore also counted without it."], "members": [{"member": "Ge₂H₆(g) → GeH₃* + GeH₃*", "note": "Its own record lists a doubt.", "r²SCAN+rVV10": 0.65, "HSE06-D3(BJ)": 0.64, "rev-vdW-DF2": 0.64, "RPBE": 0.79}, {"member": "SiHCl₃(g) → SiHCl₂* + Cl*", "note": "Its own record lists a doubt.", "r²SCAN+rVV10": 0.12, "HSE06-D3(BJ)": 0.08, "rev-vdW-DF2": 0.14, "RPBE": 0.22}, {"member": "SiH₂Cl₂(g) → SiH₂Cl* + Cl*", "note": "Its own record lists a doubt.", "r²SCAN+rVV10": 0.13, "HSE06-D3(BJ)": 0.1, "rev-vdW-DF2": 0.15, "RPBE": 0.19}, {"member": "Si₂H₆(g) → SiH₃* + SiH₃*", "note": "Its value was withheld."}], "agreement": {"margin": 0.03, "all methods but RPBE": {"on_each_member's_sign": {"agree": 3, "disagree": 0}, "on_each_pair's_order": {"agree": 2, "disagree": 0, "too_close_to_tell": 1}}, "all methods": {"on_each_member's_sign": {"agree": 3, "disagree": 0}, "on_each_pair's_order": {"agree": 2, "disagree": 0, "too_close_to_tell": 1}}, "HSE06-D3(BJ) against r²SCAN+rVV10": {"on_each_member's_sign": {"agree": 3, "disagree": 0}, "on_each_pair's_order": {"agree": 2, "disagree": 0, "too_close_to_tell": 1}, "mean_difference": -0.0267, "mean_absolute_difference_as_percent_of_the_mean_size": 8.9, "mean_absolute_difference_in_changes_between_members_as_percent_of_their_mean_size": 5.7}, "rev-vdW-DF2 against r²SCAN+rVV10": {"on_each_member's_sign": {"agree": 3, "disagree": 0}, "on_each_pair's_order": {"agree": 2, "disagree": 0, "too_close_to_tell": 1}, "mean_difference": 0.01, "mean_absolute_difference_as_percent_of_the_mean_size": 5.6, "mean_absolute_difference_in_changes_between_members_as_percent_of_their_mean_size": 5.7}, "RPBE against r²SCAN+rVV10": {"on_each_member's_sign": {"agree": 3, "disagree": 0}, "on_each_pair's_order": {"agree": 2, "disagree": 0, "too_close_to_tell": 1}, "mean_difference": 0.1, "mean_absolute_difference_as_percent_of_the_mean_size": 33.3, "mean_absolute_difference_in_changes_between_members_as_percent_of_their_mean_size": 15.1}}}, {"quantity": "the largest rise on the whole way from the reactants to the products, any desorption included, in eV", "methods_and_checks": ["Plane-wave PAW DFT on slabs in the DFT code, with no zero-point terms. A learned potential proposed the structures, r²SCAN+rVV10 converged them, and any other method is a single point on those. This sort of step missed our check against measurements. Against 3 measured activation energies of hydrides' and HCl's sticking on Si(001) and Ge(001), with zero-point terms added and the lowest of our mechanisms for each, r²SCAN+rVV10 was off by 0.33 eV on average (98% of their mean size), and too low in each. On the same structures the error was 0.26 eV (77%) in HSE06-D3(BJ), 0.21 eV (62%) in rev-vdW-DF2, 0.19 eV (57%) in RPBE. An apparent activation energy of sticking is only a rough measure of the saddle's energy from the gas. RPBE has no dispersion term, so can put a state that dispersion binds, as it does a large adsorbed molecule, far too high. The methods' agreement is therefore also counted without it."], "members": [{"member": "Ge₂H₆(g) → GeH₃* + GeH₃*", "note": "Its own record lists a doubt.", "r²SCAN+rVV10": 0.65, "HSE06-D3(BJ)": 0.64, "rev-vdW-DF2": 0.64, "RPBE": 0.79}, {"member": "SiHCl₃(g) → SiHCl₂* + Cl*", "note": "Its own record lists a doubt.", "r²SCAN+rVV10": 0.12, "HSE06-D3(BJ)": 0.08, "rev-vdW-DF2": 0.14, "RPBE": 0.36}, {"member": "SiH₂Cl₂(g) → SiH₂Cl* + Cl*", "note": "Its own record lists a doubt.", "r²SCAN+rVV10": 0.13, "HSE06-D3(BJ)": 0.1, "rev-vdW-DF2": 0.15, "RPBE": 0.31}, {"member": "Si₂H₆(g) → SiH₃* + SiH₃*", "note": "Its value was withheld."}], "agreement": {"margin": 0.03, "all methods but RPBE": {"on_each_member's_sign": {"agree": 3, "disagree": 0}, "on_each_pair's_order": {"agree": 2, "disagree": 0, "too_close_to_tell": 1}}, "all methods": {"on_each_member's_sign": {"agree": 3, "disagree": 0}, "on_each_pair's_order": {"agree": 2, "disagree": 0, "too_close_to_tell": 1}}, "HSE06-D3(BJ) against r²SCAN+rVV10": {"on_each_member's_sign": {"agree": 3, "disagree": 0}, "on_each_pair's_order": {"agree": 2, "disagree": 0, "too_close_to_tell": 1}, "mean_difference": -0.0267, "mean_absolute_difference_as_percent_of_the_mean_size": 8.9, "mean_absolute_difference_in_changes_between_members_as_percent_of_their_mean_size": 5.7}, "rev-vdW-DF2 against r²SCAN+rVV10": {"on_each_member's_sign": {"agree": 3, "disagree": 0}, "on_each_pair's_order": {"agree": 2, "disagree": 0, "too_close_to_tell": 1}, "mean_difference": 0.01, "mean_absolute_difference_as_percent_of_the_mean_size": 5.6, "mean_absolute_difference_in_changes_between_members_as_percent_of_their_mean_size": 5.7}, "RPBE against r²SCAN+rVV10": {"on_each_member's_sign": {"agree": 3, "disagree": 0}, "on_each_pair's_order": {"agree": 2, "disagree": 0, "too_close_to_tell": 1}, "mean_difference": 0.187, "mean_absolute_difference_as_percent_of_the_mean_size": 62.2, "mean_absolute_difference_in_changes_between_members_as_percent_of_their_mean_size": 18.9}}}, {"quantity": "the saddle's energy from the gas, in eV", "methods_and_checks": ["Plane-wave PAW DFT on slabs in the DFT code, with no zero-point terms. A learned potential proposed the structures, r²SCAN+rVV10 converged them, and any other method is a single point on those. This sort of step missed our check against measurements. Against 3 measured activation energies of hydrides' and HCl's sticking on Si(001) and Ge(001), with zero-point terms added and the lowest of our mechanisms for each, r²SCAN+rVV10 was off by 0.33 eV on average (98% of their mean size), and too low in each. On the same structures the error was 0.26 eV (77%) in HSE06-D3(BJ), 0.21 eV (62%) in rev-vdW-DF2, 0.19 eV (57%) in RPBE. An apparent activation energy of sticking is only a rough measure of the saddle's energy from the gas. RPBE has no dispersion term, so can put a state that dispersion binds, as it does a large adsorbed molecule, far too high. The methods' agreement is therefore also counted without it."], "members": [{"member": "Ge₂H₆(g) → GeH₃* + GeH₃*", "note": "Its own record lists a doubt.", "r²SCAN+rVV10": -0.07, "HSE06-D3(BJ)": -0.26, "rev-vdW-DF2": -0.08, "RPBE": 0.76}, {"member": "SiHCl₃(g) → SiHCl₂* + Cl*", "note": "Its own record lists a doubt.", "r²SCAN+rVV10": -0.27, "HSE06-D3(BJ)": -0.44, "rev-vdW-DF2": -0.25, "RPBE": 0.36}, {"member": "SiH₂Cl₂(g) → SiH₂Cl* + Cl*", "note": "Its own record lists a doubt.", "r²SCAN+rVV10": -0.29, "HSE06-D3(BJ)": -0.45, "rev-vdW-DF2": -0.27, "RPBE": 0.31}, {"member": "Si₂H₆(g) → SiH₃* + SiH₃*", "note": "Its value was withheld."}], "agreement": {"margin": 0.03, "all methods but RPBE": {"on_each_member's_sign": {"agree": 3, "disagree": 0}, "on_each_pair's_order": {"agree": 2, "disagree": 0, "too_close_to_tell": 1}}, "all methods": {"on_each_member's_sign": {"agree": 0, "disagree": 3}, "on_each_pair's_order": {"agree": 2, "disagree": 0, "too_close_to_tell": 1}}, "HSE06-D3(BJ) against r²SCAN+rVV10": {"on_each_member's_sign": {"agree": 3, "disagree": 0}, "on_each_pair's_order": {"agree": 2, "disagree": 0, "too_close_to_tell": 1}, "mean_difference": -0.173, "mean_absolute_difference_as_percent_of_the_mean_size": 82.5, "mean_absolute_difference_in_changes_between_members_as_percent_of_their_mean_size": 13.6}, "rev-vdW-DF2 against r²SCAN+rVV10": {"on_each_member's_sign": {"agree": 3, "disagree": 0}, "on_each_pair's_order": {"agree": 2, "disagree": 0, "too_close_to_tell": 1}, "mean_difference": 0.01, "mean_absolute_difference_as_percent_of_the_mean_size": 7.9, "mean_absolute_difference_in_changes_between_members_as_percent_of_their_mean_size": 13.6}, "RPBE against r²SCAN+rVV10": {"on_each_member's_sign": {"agree": 0, "disagree": 3}, "on_each_pair's_order": {"agree": 2, "disagree": 0, "too_close_to_tell": 1}, "mean_difference": 0.687, "mean_absolute_difference_as_percent_of_the_mean_size": 327.0, "mean_absolute_difference_in_changes_between_members_as_percent_of_their_mean_size": 104.5}}}, {"quantity": "the adsorption energy, in eV", "methods_and_checks": ["Plane-wave PAW DFT on slabs in the DFT code, with no zero-point terms. A learned potential proposed the structures, r²SCAN+rVV10 converged them, and any other method is a single point on those. This sort of step missed our check against measurements. Against 3 measured activation energies of hydrides' and HCl's sticking on Si(001) and Ge(001), with zero-point terms added and the lowest of our mechanisms for each, r²SCAN+rVV10 was off by 0.33 eV on average (98% of their mean size), and too low in each. On the same structures the error was 0.26 eV (77%) in HSE06-D3(BJ), 0.21 eV (62%) in rev-vdW-DF2, 0.19 eV (57%) in RPBE. An apparent activation energy of sticking is only a rough measure of the saddle's energy from the gas. RPBE has no dispersion term, so can put a state that dispersion binds, as it does a large adsorbed molecule, far too high. The methods' agreement is therefore also counted without it."], "members": [{"member": "Ge₂H₆(g) → GeH₃* + GeH₃*", "note": "Its own record lists a doubt.", "r²SCAN+rVV10": -0.72, "HSE06-D3(BJ)": -0.9, "rev-vdW-DF2": -0.71, "RPBE": -0.02}, {"member": "SiHCl₃(g) → SiHCl₂* + Cl*", "note": "Its own record lists a doubt.", "r²SCAN+rVV10": -0.39, "HSE06-D3(BJ)": -0.52, "rev-vdW-DF2": -0.39, "RPBE": 0.14}, {"member": "SiH₂Cl₂(g) → SiH₂Cl* + Cl*", "note": "Its own record lists a doubt.", "r²SCAN+rVV10": -0.42, "HSE06-D3(BJ)": -0.54, "rev-vdW-DF2": -0.42, "RPBE": 0.12}, {"member": "Si₂H₆(g) → SiH₃* + SiH₃*", "note": "Its own record lists a doubt.", "r²SCAN+rVV10": -0.63, "HSE06-D3(BJ)": -0.82, "rev-vdW-DF2": -0.61, "RPBE": 0.12}], "agreement": {"margin": 0.03, "all methods but RPBE": {"on_each_member's_sign": {"agree": 4, "disagree": 0}, "on_each_pair's_order": {"agree": 5, "disagree": 0, "too_close_to_tell": 1}}, "all methods": {"on_each_member's_sign": {"agree": 0, "disagree": 3, "too_close_to_tell": 1}, "on_each_pair's_order": {"agree": 3, "disagree": 0, "too_close_to_tell": 3}}, "HSE06-D3(BJ) against r²SCAN+rVV10": {"on_each_member's_sign": {"agree": 4, "disagree": 0}, "on_each_pair's_order": {"agree": 5, "disagree": 0, "too_close_to_tell": 1}, "mean_difference": -0.155, "mean_absolute_difference_as_percent_of_the_mean_size": 28.7, "mean_absolute_difference_in_changes_between_members_as_percent_of_their_mean_size": 21.7}, "rev-vdW-DF2 against r²SCAN+rVV10": {"on_each_member's_sign": {"agree": 4, "disagree": 0}, "on_each_pair's_order": {"agree": 5, "disagree": 0, "too_close_to_tell": 1}, "mean_difference": 0.0075, "mean_absolute_difference_as_percent_of_the_mean_size": 1.4, "mean_absolute_difference_in_changes_between_members_as_percent_of_their_mean_size": 5.8}, "RPBE against r²SCAN+rVV10": {"on_each_member's_sign": {"agree": 0, "disagree": 3, "too_close_to_tell": 1}, "on_each_pair's_order": {"agree": 3, "disagree": 0, "too_close_to_tell": 3}, "mean_difference": 0.63, "mean_absolute_difference_as_percent_of_the_mean_size": 116.7, "mean_absolute_difference_in_changes_between_members_as_percent_of_their_mean_size": 68.3}}}, {"quantity": "the reaction energy, in eV", "methods_and_checks": ["Plane-wave PAW DFT on slabs in the DFT code, with no zero-point terms. A learned potential proposed the structures, r²SCAN+rVV10 converged them, and any other method is a single point on those. This sort of step missed our check against measurements. Against 3 measured activation energies of hydrides' and HCl's sticking on Si(001) and Ge(001), with zero-point terms added and the lowest of our mechanisms for each, r²SCAN+rVV10 was off by 0.33 eV on average (98% of their mean size), and too low in each. On the same structures the error was 0.26 eV (77%) in HSE06-D3(BJ), 0.21 eV (62%) in rev-vdW-DF2, 0.19 eV (57%) in RPBE. An apparent activation energy of sticking is only a rough measure of the saddle's energy from the gas. RPBE has no dispersion term, so can put a state that dispersion binds, as it does a large adsorbed molecule, far too high. The methods' agreement is therefore also counted without it."], "members": [{"member": "Ge₂H₆(g) → GeH₃* + GeH₃*", "note": "Its own record lists a doubt.", "r²SCAN+rVV10": -2.61, "HSE06-D3(BJ)": -2.78, "rev-vdW-DF2": -2.4, "RPBE": -1.82}, {"member": "SiHCl₃(g) → SiHCl₂* + Cl*", "note": "Its own record lists a doubt.", "r²SCAN+rVV10": -2.47, "HSE06-D3(BJ)": -2.66, "rev-vdW-DF2": -2.32, "RPBE": -1.58}, {"member": "SiH₂Cl₂(g) → SiH₂Cl* + Cl*", "note": "Its own record lists a doubt.", "r²SCAN+rVV10": -2.4, "HSE06-D3(BJ)": -2.55, "rev-vdW-DF2": -2.23, "RPBE": -1.59}, {"member": "Si₂H₆(g) → SiH₃* + SiH₃*", "note": "Its own record lists a doubt.", "r²SCAN+rVV10": -2.61, "HSE06-D3(BJ)": -2.77, "rev-vdW-DF2": -2.41, "RPBE": -1.83}], "agreement": {"margin": 0.03, "all methods but RPBE": {"on_each_member's_sign": {"agree": 4, "disagree": 0}, "on_each_pair's_order": {"agree": 5, "disagree": 0, "too_close_to_tell": 1}}, "all methods": {"on_each_member's_sign": {"agree": 4, "disagree": 0}, "on_each_pair's_order": {"agree": 4, "disagree": 0, "too_close_to_tell": 2}}, "HSE06-D3(BJ) against r²SCAN+rVV10": {"on_each_member's_sign": {"agree": 4, "disagree": 0}, "on_each_pair's_order": {"agree": 5, "disagree": 0, "too_close_to_tell": 1}, "mean_difference": -0.167, "mean_absolute_difference_as_percent_of_the_mean_size": 6.6, "mean_absolute_difference_in_changes_between_members_as_percent_of_their_mean_size": 16.9}, "rev-vdW-DF2 against r²SCAN+rVV10": {"on_each_member's_sign": {"agree": 4, "disagree": 0}, "on_each_pair's_order": {"agree": 5, "disagree": 0, "too_close_to_tell": 1}, "mean_difference": 0.182, "mean_absolute_difference_as_percent_of_the_mean_size": 7.2, "mean_absolute_difference_in_changes_between_members_as_percent_of_their_mean_size": 27.3}, "RPBE against r²SCAN+rVV10": {"on_each_member's_sign": {"agree": 4, "disagree": 0}, "on_each_pair's_order": {"agree": 4, "disagree": 0, "too_close_to_tell": 2}, "mean_difference": 0.817, "mean_absolute_difference_as_percent_of_the_mean_size": 32.4, "mean_absolute_difference_in_changes_between_members_as_percent_of_their_mean_size": 45.5}}}]}